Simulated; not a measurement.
{"formula": "Cd2SnGeP4", "space_group": "I-4", "property": "point defect", "of": {"defect": "Sb on Sn's site"}, "method": {"name": "DD-RSH-CAM supercell at one k-point, with the atoms held where r²SCAN left them after a search in PBEsol, and corrected for its size", "program": "VASP 6.6.1, with our DFT code for the band gap and the permittivities, and pydefect 0.10.1 for the correction", "known_error": "Seventeen donors' levels were 0.19 eV from measured ones on average, but the six deeper than 0.1 eV were 0.4 off and the worst 1.7."}, "notes": ["Charges from +1 to −1 were calculated, in a supercell of 48 atoms whose images lie 10.8 Å apart. There, at one mean-value k-point, away from Γ, VASP relaxed ten defect structures with PBEsol, and then, with r²SCAN, the best at each charge that the defect held. A relaxation stops, often at its first step in the second functional, once it is predicted to gain under 4 meV more in the first or 8 meV in the second, and that gain is counted. One that runs out of steps may have up to 50 meV left. The size correction (after Kumagai and Oba) uses a static permittivity of 13.4.", "VASP then ran DD-RSH-CAM on three of the defect's structures and on the perfect cell, with the atoms held. Those are the states that were stable in r²SCAN or might become so, and the hybrid hasn't tested any other charge. The valence-band top is the perfect cell's highest level, moved by r²SCAN's step from its k-point to the true top, and the gap of 1.4 eV is DD-RSH-CAM's by our DFT code. These values leave out spin–orbit coupling, which hardly changes the ground state's gap. DD-RSH-CAM's share of exact exchange falls from 100% at short range to 9% at long range, which is the inverse of the crystal's electronic permittivity, and is half way between at 0.4 Å.", "Only the nearest neighbours are listed, so longer bonds may be left out."], "caution": "Some of these results are doubtful; see the notes after them.", "structure": {"cell": {"a": 5.845, "c": 11.227}, "sites": [["Cd", "2a", 0, 0, 0], ["Cd", "2c", 0, 0.5, 0.25], ["Sn", "2b", 0, 0, 0.5], ["Ge", "2d", 0, 0.5, 0.75], ["P", "8g", 0.2293, 0.2649, 0.6309]], "relaxed_in": "r²SCAN", "starting_structure": "a calculated one from the Open Quantum Materials Database"}, "values": {"host_band_gap_eV": 1.43, "stable_charges": [1, 0], "further_charges_may_be_stable": true, "transition_levels": [{"charges": "+1/0", "above_valence_band_eV": null, "below_conduction_band_eV": null}]}, "ground_state": {"method": "r²SCAN", "program": "our DFT code", "energy_above_hull_meV_per_atom": 4, "magnetic_order": "none"}, "notes_on_the_results": {"notes": ["As the Fermi level rises through the gap, the defect's charge goes from +1 to 0. (+1/0) isn't settled: at a charge of 0, the search for a trapped electron found only one that has at most a quarter of its orbital on any one atom, and whose depth this method can't give. It isn't known whether the defect can turn negative.", "Counting from the valence-band top, the study from r²SCAN's energies, in HSE06's gap of 1.4 eV, has (+1/0) at 1.26 eV. That puts (+1/0) 0.13 eV below HSE06's conduction-band bottom.", "At a charge of +1, it has 4 P at 2.52 Å, where Sn had 4 P at 2.52 Å.", "These further numbers aren't settled. By DD-RSH-CAM's own states, at +1, 0 and −1, (+1/0) lies 0.04 eV inside the conduction band.", "The remaining notes are on the crystal's structure and ground state.", "At its size, the gap in r²SCAN is typically 20 to 40% too narrow, by our tests, and can be under half the real one."]}, "run_times": {"this_property": ["Our DFT code, r²SCAN DFPT permittivity and Born charges with their ground state (8 atoms, 128 k-points, further k-points of its own for the field's response): 2.2 min on 16 vCPUs (AMD EPYC).", "Our DFT code, RPA@r²SCAN dielectric matrix at one q-point with its ground state (8 atoms, 4 k-points, 800 empty bands, 150 eV screening cutoff): 14 s on 16 vCPUs (Intel Xeon).", "Our DFT code, DD-RSH-CAM single point (8 atoms, 75 k-points): 26 s on 16 vCPUs (AMD EPYC).", "Our DFT code, DD-RSH-CAM's screened stand-in single point with band energies (8 atoms, 75 k-points, bands at 3 k-points): 46 s on 16 vCPUs (AMD EPYC).", "Our DFT code, r²SCAN single point (8 atoms, 4×4×4 k-mesh): 6 s on 4 vCPUs (Intel Xeon 6975P-C).", "Our DFT code, HSE06 single point with band energies (8 atoms, 75 k-points, bands at 3 k-points): 63 s on 16 vCPUs (AMD EPYC).", "Our DFT code, r²SCAN single point with band energies (8 atoms, 5×5×5 k-mesh, bands at 4 k-points): 11 s on 4 vCPUs (AMD EPYC).", "Our DFT code, r²SCAN DFPT Γ-point phonons, permittivity and Born charges with their ground state (8 atoms, 128 k-points, further k-points of its own for the field's response): 97 s on 16 vCPUs (AMD EPYC).", "pydefect, finite-size charge corrections, 14 runs: 2 to 3 s each on 4 vCPUs, summing to 30 s.", "Its runs, timed or not, include those on the perfect crystal, and the semilocal search for the defect's structures."]}}